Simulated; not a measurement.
{"formula": "Rb2U2SnSe6", "space_group": "C2/m", "property": "electric field gradients and quadrupole couplings", "method": {"name": "r²SCAN+rVV10", "program": "dft", "known_error": "In our tests on 74 crystals, none a known magnet or with a U, 83 quadrupole couplings lay typically 10% from the measured ones, but small ones can be far off, and in four salts with nearly degenerate d orbitals Fe's Mössbauer splittings were mostly 1.6 to 3 times too large."}, "notes": ["The gradients are for atoms at rest. Vzz is the tensor's principal value of largest size. A coupling is the size of eQVzz/h, for the isotope's tabulated quadrupole moment Q (Stone, IAEA, INDC(NDS)-0833, 2021). A site's number counts its element's sites in the structure's order.", "Spin–orbit coupling is left out, which can move the gradients at and beside U and Sn. In our tests it moved some heavy elements' by next to nothing, and Bi's in Bi₂Se₃ by over half.", "The gradients are those of the magnetic state, whose order, uneven filling of the orbitals or slight distortion can give a site a gradient or an asymmetry that the structure's symmetry forbids. Where it makes a site's atoms differ, the largest is given. An NQR line leaves out the hyperfine field of that order, which would split it.", "The remaining notes are on the crystal's structure and ground state.", "A partly filled 5f shell has several states in r²SCAN, and a calculation can end in one that is up to 0.1 eV per atom above the lowest, with another gap and another ranking of the magnetic orders.", "The ground state's moments on uranium are the spins alone, without the orbital moments that spin–orbit coupling brings. The real moments on uranium, and their order, may be quite different, or they may vanish.", "r²SCAN puts the filled 5f levels of uranium too high and the empty ones too low, which can close a gap, and then makes its magnetic order unreliable.", "The ground state's two gaps alone don't show whether spin–orbit coupling has inverted the bands.", "r²SCAN+rVV10 can give a metal moments that are too large, or that the real one lacks, and can choose the wrong order."], "caution": "Some of these results are doubtful; see the notes after them.", "structure": {"cell": {"a": 7.323, "b": 12.722, "c": 8.271, "beta": 106.04}, "sites": [["Rb", "4g", 0, 0.159, 0], ["U", "4h", 0, 0.3339, 0.5], ["Sn", "2c", 0, 0, 0.5], ["Se", "4i", 0.2906, 0, 0.3039], ["Se", "8j", 0.2357, 0.1758, 0.6949]], "relaxed_in": "r²SCAN+rVV10", "starting_structure": "a calculated one from the Alexandria database"}, "values": {"sites": {"Rb": {"Vzz_1e21_V_per_m2": -4.01, "asymmetry": 0.42, "Vzz_axis": "at 44° to its shortest bond (to Se)", "isotope": "87Rb", "quadrupole_coupling_size_MHz": 12.9, "highest_NQR_line_MHz": 6.65}, "U": {"Vzz_1e21_V_per_m2": null}, "Sn": {"Vzz_1e21_V_per_m2": -2.01, "asymmetry": 0.34}, "Se1": {"Vzz_1e21_V_per_m2": 8.93, "asymmetry": 0.16}, "Se2": {"Vzz_1e21_V_per_m2": 9.01, "asymmetry": 0.19}}}, "ground_state": {"method": "r²SCAN+rVV10", "program": "dft", "energy_above_hull_meV_per_atom": 1, "magnetic_order": "ferromagnetic", "kind_of_order_is_decided_in_this_method": false}, "notes_on_the_results": {"notes": ["In 10²¹ V/m², Vzz comes out as +3.98 (asymmetry 0.21) at U. That isn't given as a value, since the f shell may be partly filled, and this calculation can't be relied on for which of its orbitals are filled.", "At Sn, Se1 and Se2, a coarser mesh of k-points may change the gradient by up to a quarter, or by 0.04 × 10²¹ V/m² where it is small.", "The remaining notes are on the crystal's structure and ground state.", "The magnetic order is undecided, since the lowest states are too close to rank with confidence."]}, "run_times": {"this_property": ["r²SCAN+rVV10 single point with electric field gradients, 2 runs (11 atoms, spin-polarised): 1.8 min (240 k-points) and 2.9 min (567 k-points) on 16 vCPUs (Intel Xeon)."]}}